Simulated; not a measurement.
{"series": "A film of tetragonal (P4mm) PbTiO₃ (001), 17 cation planes thick, ending in TiO₂, at the polar bulk's lattice, between two like electrodes, with Zr in place of all the outermost cations at the top face", "what_changes": "both electrodes", "about": "These values are gathered from the members' own records, and the series may have further members that aren't given here. A pair of members is compared in the methods that have both. The methods disagree on it if two put it in opposite orders, each by more than any stated margin, and it's otherwise too close to tell if one is within that margin. Signs are counted likewise. A percentage is null where the mean size is within the margin. Agreement between methods doesn't show that they're right.", "quantities": [{"quantity": "the electron barrier at the top electrode, with the polarisation pointing towards it, with HSE06's band edges, in eV", "methods_and_checks": ["Each is a shorted, periodic stack at 0 K, relaxed in r²SCAN+rVV10 in VASP from one domain, with interfaces that the learned potential PET-MAD proposed. The other methods are single points on that structure. The electrodes are strained onto the film, by amounts and in cells that can differ between members. An alloy is one ordered arrangement. A stack with an electrode of pure Fe, Co or Ni has collinear spin, and any other has no spin, even if it's magnetic. A barrier is the distance from the Fermi level to the film's band edge, extrapolated to its outermost cations along the straight line of the electrostatic potential at its middle's atoms, whose slope is the field. In a polar (001) fluorite that line is fitted with a tail from each face, which falls to 31% a plane, so its field is the one that the middle would have without the faces' distortions. The values with HSE06's edges are r²SCAN+rVV10's, moved by HSE06's shift of the edge in the film's bulk, so for one bulk their changes are r²SCAN+rVV10's own. These ideal interfaces miss our marks against measured ones, which are rough, oxidised and full of defects. Our 52 barriers with HSE06's edges are a mean of 0.6 eV (28%) off, counting three that we couldn't calculate as wholly wrong, and their changes between electrodes 0.47 eV (94%), with 71% of signs right. In GaN the Fermi level always came out too near the valence band, by up to 1.2 eV. In our own tests, HSE06 in the whole stack differed from its edges alone by a mean of 0.15 eV, and by up to 0.7 (25%). An electrode twice as thick moved two stacks' barriers by up to 0.07 eV (3%), and Quantum ESPRESSO matched VASP's PBEsol barriers to a mean of 0.01 eV (under 1%). Faces of nearly the same energy can have very different barriers, and the search can miss a lower one. Between HfO₂, Hf₀.₅Zr₀.₅O₂ and ZrO₂ on one electrode, beyond the usual shift between those films, 30% of the barriers differed by over 0.25 eV (14% of their mean), and the worst by 2.5 eV, which can reverse the change on switching. So such a difference may come from the face that was found, and not from the film or electrode."], "members": [{"member": "Pt(001)", "note": "Its cell has 15 Å², with an electrode strained by up to 1%. It has doubts on the k-mesh, carriers that may spill into the film in r²SCAN+rVV10 and a band edge that may pin a lower method.", "HSE06's edges on r²SCAN+rVV10's line-up": 2.34}, {"member": "SrO-ended SrRuO₃(001)", "note": "Its cell has 15 Å², with an electrode strained by up to 1%. It has doubts on the k-mesh, spin and carriers that may spill into the film in r²SCAN+rVV10. ", "HSE06's edges on r²SCAN+rVV10's line-up": 0.79}]}, {"quantity": "the electron barrier at the top electrode, with the polarisation pointing towards it, in eV", "methods_and_checks": ["Each is a shorted, periodic stack at 0 K, relaxed in r²SCAN+rVV10 in VASP from one domain, with interfaces that the learned potential PET-MAD proposed. The other methods are single points on that structure. The electrodes are strained onto the film, by amounts and in cells that can differ between members. An alloy is one ordered arrangement. A stack with an electrode of pure Fe, Co or Ni has collinear spin, and any other has no spin, even if it's magnetic. A barrier is the distance from the Fermi level to the film's band edge, extrapolated to its outermost cations along the straight line of the electrostatic potential at its middle's atoms, whose slope is the field. In a polar (001) fluorite that line is fitted with a tail from each face, which falls to 31% a plane, so its field is the one that the middle would have without the faces' distortions. These ideal interfaces miss our marks against measured ones, which are rough, oxidised and full of defects. Our 52 barriers with HSE06's edges are a mean of 0.6 eV (28%) off, counting three that we couldn't calculate as wholly wrong, and their changes between electrodes 0.47 eV (94%), with 71% of signs right. In GaN the Fermi level always came out too near the valence band, by up to 1.2 eV. In our own tests, HSE06 in the whole stack differed from its edges alone by a mean of 0.15 eV, and by up to 0.7 (25%). An electrode twice as thick moved two stacks' barriers by up to 0.07 eV (3%), and Quantum ESPRESSO matched VASP's PBEsol barriers to a mean of 0.01 eV (under 1%). Faces of nearly the same energy can have very different barriers, and the search can miss a lower one. Between HfO₂, Hf₀.₅Zr₀.₅O₂ and ZrO₂ on one electrode, beyond the usual shift between those films, 30% of the barriers differed by over 0.25 eV (14% of their mean), and the worst by 2.5 eV, which can reverse the change on switching. So such a difference may come from the face that was found, and not from the film or electrode."], "members": [{"member": "Pt(001)", "note": "Its cell has 15 Å², with an electrode strained by up to 1%. It has doubts on the k-mesh, carriers that may spill into the film in r²SCAN+rVV10 and a band edge that may pin a lower method.", "r²SCAN+rVV10": 1.82, "PBEsol": 1.55, "LDA": 1.47, "RPBE": 1.59, "TASK": 2.06}, {"member": "SrO-ended SrRuO₃(001)", "note": "Its cell has 15 Å², with an electrode strained by up to 1%. It has doubts on the k-mesh, spin and carriers that may spill into the film in r²SCAN+rVV10. ", "PBEsol": 0.0, "LDA": -0.07, "RPBE": 0.07, "TASK": 0.39}]}, {"quantity": "the electron barrier at the top electrode, with the polarisation pointing away from it, with HSE06's band edges, in eV", "methods_and_checks": ["Each is a shorted, periodic stack at 0 K, relaxed in r²SCAN+rVV10 in VASP from one domain, with interfaces that the learned potential PET-MAD proposed. The other methods are single points on that structure. The electrodes are strained onto the film, by amounts and in cells that can differ between members. An alloy is one ordered arrangement. A stack with an electrode of pure Fe, Co or Ni has collinear spin, and any other has no spin, even if it's magnetic. A barrier is the distance from the Fermi level to the film's band edge, extrapolated to its outermost cations along the straight line of the electrostatic potential at its middle's atoms, whose slope is the field. In a polar (001) fluorite that line is fitted with a tail from each face, which falls to 31% a plane, so its field is the one that the middle would have without the faces' distortions. The values with HSE06's edges are r²SCAN+rVV10's, moved by HSE06's shift of the edge in the film's bulk, so for one bulk their changes are r²SCAN+rVV10's own. These ideal interfaces miss our marks against measured ones, which are rough, oxidised and full of defects. Our 52 barriers with HSE06's edges are a mean of 0.6 eV (28%) off, counting three that we couldn't calculate as wholly wrong, and their changes between electrodes 0.47 eV (94%), with 71% of signs right. In GaN the Fermi level always came out too near the valence band, by up to 1.2 eV. In our own tests, HSE06 in the whole stack differed from its edges alone by a mean of 0.15 eV, and by up to 0.7 (25%). An electrode twice as thick moved two stacks' barriers by up to 0.07 eV (3%), and Quantum ESPRESSO matched VASP's PBEsol barriers to a mean of 0.01 eV (under 1%). Faces of nearly the same energy can have very different barriers, and the search can miss a lower one. Between HfO₂, Hf₀.₅Zr₀.₅O₂ and ZrO₂ on one electrode, beyond the usual shift between those films, 30% of the barriers differed by over 0.25 eV (14% of their mean), and the worst by 2.5 eV, which can reverse the change on switching. So such a difference may come from the face that was found, and not from the film or electrode."], "members": [{"member": "Pt(001)", "note": "Its cell has 15 Å², with an electrode strained by up to 1%. It has doubts on the k-mesh, carriers that may spill into the film in r²SCAN+rVV10 and a band edge that may pin a lower method.", "HSE06's edges on r²SCAN+rVV10's line-up": 1.03}, {"member": "SrO-ended SrRuO₃(001)", "note": "Its cell has 15 Å², with an electrode strained by up to 1%. It has doubts on the k-mesh, spin and carriers that may spill into the film in r²SCAN+rVV10. ", "HSE06's edges on r²SCAN+rVV10's line-up": 1.49}]}, {"quantity": "the electron barrier at the top electrode, with the polarisation pointing away from it, in eV", "methods_and_checks": ["Each is a shorted, periodic stack at 0 K, relaxed in r²SCAN+rVV10 in VASP from one domain, with interfaces that the learned potential PET-MAD proposed. The other methods are single points on that structure. The electrodes are strained onto the film, by amounts and in cells that can differ between members. An alloy is one ordered arrangement. A stack with an electrode of pure Fe, Co or Ni has collinear spin, and any other has no spin, even if it's magnetic. A barrier is the distance from the Fermi level to the film's band edge, extrapolated to its outermost cations along the straight line of the electrostatic potential at its middle's atoms, whose slope is the field. In a polar (001) fluorite that line is fitted with a tail from each face, which falls to 31% a plane, so its field is the one that the middle would have without the faces' distortions. These ideal interfaces miss our marks against measured ones, which are rough, oxidised and full of defects. Our 52 barriers with HSE06's edges are a mean of 0.6 eV (28%) off, counting three that we couldn't calculate as wholly wrong, and their changes between electrodes 0.47 eV (94%), with 71% of signs right. In GaN the Fermi level always came out too near the valence band, by up to 1.2 eV. In our own tests, HSE06 in the whole stack differed from its edges alone by a mean of 0.15 eV, and by up to 0.7 (25%). An electrode twice as thick moved two stacks' barriers by up to 0.07 eV (3%), and Quantum ESPRESSO matched VASP's PBEsol barriers to a mean of 0.01 eV (under 1%). Faces of nearly the same energy can have very different barriers, and the search can miss a lower one. Between HfO₂, Hf₀.₅Zr₀.₅O₂ and ZrO₂ on one electrode, beyond the usual shift between those films, 30% of the barriers differed by over 0.25 eV (14% of their mean), and the worst by 2.5 eV, which can reverse the change on switching. So such a difference may come from the face that was found, and not from the film or electrode."], "members": [{"member": "Pt(001)", "note": "Its cell has 15 Å², with an electrode strained by up to 1%. It has doubts on the k-mesh, carriers that may spill into the film in r²SCAN+rVV10 and a band edge that may pin a lower method.", "r²SCAN+rVV10": 0.51, "PBEsol": 0.39, "LDA": 0.35, "RPBE": 0.42}, {"member": "SrO-ended SrRuO₃(001)", "note": "Its cell has 15 Å², with an electrode strained by up to 1%. It has doubts on the k-mesh, spin and carriers that may spill into the film in r²SCAN+rVV10. ", "r²SCAN+rVV10": 0.96, "PBEsol": 0.71, "LDA": 0.66, "TASK": 1.16}]}, {"quantity": "the upward polarisation in the film's middle, as a share of the bulk's at the same strain, after relaxing from the upward state", "methods_and_checks": ["Each is a shorted, periodic stack at 0 K, relaxed in r²SCAN+rVV10 in VASP from one domain, with interfaces that the learned potential PET-MAD proposed. The other methods are single points on that structure. The electrodes are strained onto the film, by amounts and in cells that can differ between members. An alloy is one ordered arrangement. A stack with an electrode of pure Fe, Co or Ni has collinear spin, and any other has no spin, even if it's magnetic. The barriers' changes on switching also miss our mark. Eight are a mean of 0.7 eV (130%) from measured ones, which is worse than guessing no change. SrRuO₃'s screening length on BaTiO₃ is 2.1 and 3.4 times two measured ones. An electrode twice as thick moved two stacks' changes by 0.05 eV (14 and 10%). Faces of nearly the same energy can have very different barriers, and the search can miss a lower one. Between HfO₂, Hf₀.₅Zr₀.₅O₂ and ZrO₂ on one electrode, beyond the usual shift between those films, 30% of the barriers differed by over 0.25 eV (14% of their mean), and the worst by 2.5 eV, which can reverse the change on switching. So such a difference may come from the face that was found, and not from the film or electrode."], "members": [{"member": "Pt(001)", "note": "Its cell has 15 Å², with an electrode strained by up to 1%. It has doubts on the k-mesh, carriers that may spill into the film in r²SCAN+rVV10 and a band edge that may pin a lower method.", "r²SCAN+rVV10": 1.09}, {"member": "SrO-ended SrRuO₃(001)", "note": "Its cell has 15 Å², with an electrode strained by up to 1%. It has doubts on the k-mesh, spin and carriers that may spill into the film in r²SCAN+rVV10. "}]}, {"quantity": "the downward polarisation in the film's middle, as a share of the bulk's at the same strain, after relaxing from the downward state", "methods_and_checks": ["Each is a shorted, periodic stack at 0 K, relaxed in r²SCAN+rVV10 in VASP from one domain, with interfaces that the learned potential PET-MAD proposed. The other methods are single points on that structure. The electrodes are strained onto the film, by amounts and in cells that can differ between members. An alloy is one ordered arrangement. A stack with an electrode of pure Fe, Co or Ni has collinear spin, and any other has no spin, even if it's magnetic. The barriers' changes on switching also miss our mark. Eight are a mean of 0.7 eV (130%) from measured ones, which is worse than guessing no change. SrRuO₃'s screening length on BaTiO₃ is 2.1 and 3.4 times two measured ones. An electrode twice as thick moved two stacks' changes by 0.05 eV (14 and 10%). Faces of nearly the same energy can have very different barriers, and the search can miss a lower one. Between HfO₂, Hf₀.₅Zr₀.₅O₂ and ZrO₂ on one electrode, beyond the usual shift between those films, 30% of the barriers differed by over 0.25 eV (14% of their mean), and the worst by 2.5 eV, which can reverse the change on switching. So such a difference may come from the face that was found, and not from the film or electrode."], "members": [{"member": "Pt(001)", "note": "Its cell has 15 Å², with an electrode strained by up to 1%. It has doubts on the k-mesh, carriers that may spill into the film in r²SCAN+rVV10 and a band edge that may pin a lower method.", "r²SCAN+rVV10": 1.01}, {"member": "SrO-ended SrRuO₃(001)", "note": "Its cell has 15 Å², with an electrode strained by up to 1%. It has doubts on the k-mesh, spin and carriers that may spill into the film in r²SCAN+rVV10. "}]}, {"quantity": "the top electrode's electron barrier with the polarisation pointing away from it, less that with it pointing towards it, in eV", "methods_and_checks": ["Each is a shorted, periodic stack at 0 K, relaxed in r²SCAN+rVV10 in VASP from one domain, with interfaces that the learned potential PET-MAD proposed. The other methods are single points on that structure. The electrodes are strained onto the film, by amounts and in cells that can differ between members. An alloy is one ordered arrangement. A stack with an electrode of pure Fe, Co or Ni has collinear spin, and any other has no spin, even if it's magnetic. A barrier is the distance from the Fermi level to the film's band edge, extrapolated to its outermost cations along the straight line of the electrostatic potential at its middle's atoms, whose slope is the field. In a polar (001) fluorite that line is fitted with a tail from each face, which falls to 31% a plane, so its field is the one that the middle would have without the faces' distortions. A cubic electrode on a perovskite starts from one registry in both polarities, and otherwise each polarity has its own lowest interfaces. A change in their bonding can outweigh the imperfect screening, and reverse the sign. The barriers' changes on switching also miss our mark. Eight are a mean of 0.7 eV (130%) from measured ones, which is worse than guessing no change. SrRuO₃'s screening length on BaTiO₃ is 2.1 and 3.4 times two measured ones. An electrode twice as thick moved two stacks' changes by 0.05 eV (14 and 10%). Faces of nearly the same energy can have very different barriers, and the search can miss a lower one. Between HfO₂, Hf₀.₅Zr₀.₅O₂ and ZrO₂ on one electrode, beyond the usual shift between those films, 30% of the barriers differed by over 0.25 eV (14% of their mean), and the worst by 2.5 eV, which can reverse the change on switching. So such a difference may come from the face that was found, and not from the film or electrode."], "members": [{"member": "Pt(001)", "note": "Its cell has 15 Å², with an electrode strained by up to 1%. It has doubts on the k-mesh, carriers that may spill into the film in r²SCAN+rVV10 and a band edge that may pin a lower method.", "r²SCAN+rVV10": -1.31, "PBEsol": -1.15, "LDA": -1.13, "RPBE": -1.17, "TASK": -1.38}, {"member": "SrO-ended SrRuO₃(001)", "note": "Its cell has 15 Å², with an electrode strained by up to 1%. It has doubts on the k-mesh, spin and carriers that may spill into the film in r²SCAN+rVV10. "}]}, {"quantity": "the top electrode's effective screening length, in Å", "methods_and_checks": ["Each is a shorted, periodic stack at 0 K, relaxed in r²SCAN+rVV10 in VASP from one domain, with interfaces that the learned potential PET-MAD proposed. The other methods are single points on that structure. The electrodes are strained onto the film, by amounts and in cells that can differ between members. An alloy is one ordered arrangement. A stack with an electrode of pure Fe, Co or Ni has collinear spin, and any other has no spin, even if it's magnetic. A barrier is the distance from the Fermi level to the film's band edge, extrapolated to its outermost cations along the straight line of the electrostatic potential at its middle's atoms, whose slope is the field. In a polar (001) fluorite that line is fitted with a tail from each face, which falls to 31% a plane, so its field is the one that the middle would have without the faces' distortions. The effective screening length is ε₀ times the barrier's change on switching, over the displacement field's. A cubic electrode on a perovskite starts from one registry in both polarities, and otherwise each polarity has its own lowest interfaces. A change in their bonding can outweigh the imperfect screening, and reverse the sign. The barriers' changes on switching also miss our mark. Eight are a mean of 0.7 eV (130%) from measured ones, which is worse than guessing no change. SrRuO₃'s screening length on BaTiO₃ is 2.1 and 3.4 times two measured ones. An electrode twice as thick moved two stacks' changes by 0.05 eV (14 and 10%). Faces of nearly the same energy can have very different barriers, and the search can miss a lower one. Between HfO₂, Hf₀.₅Zr₀.₅O₂ and ZrO₂ on one electrode, beyond the usual shift between those films, 30% of the barriers differed by over 0.25 eV (14% of their mean), and the worst by 2.5 eV, which can reverse the change on switching. So such a difference may come from the face that was found, and not from the film or electrode."], "members": [{"member": "Pt(001)", "note": "Its cell has 15 Å², with an electrode strained by up to 1%. It has doubts on the k-mesh, carriers that may spill into the film in r²SCAN+rVV10 and a band edge that may pin a lower method.", "r²SCAN+rVV10": -0.06}, {"member": "SrO-ended SrRuO₃(001)", "note": "Its cell has 15 Å², with an electrode strained by up to 1%. It has doubts on the k-mesh, spin and carriers that may spill into the film in r²SCAN+rVV10. "}]}, {"quantity": "the built-in voltage, as the top's electron barrier less the bottom's at no displacement field, in V", "methods_and_checks": ["Each is a shorted, periodic stack at 0 K, relaxed in r²SCAN+rVV10 in VASP from one domain, with interfaces that the learned potential PET-MAD proposed. The other methods are single points on that structure. The electrodes are strained onto the film, by amounts and in cells that can differ between members. An alloy is one ordered arrangement. A stack with an electrode of pure Fe, Co or Ni has collinear spin, and any other has no spin, even if it's magnetic. A barrier is the distance from the Fermi level to the film's band edge, extrapolated to its outermost cations along the straight line of the electrostatic potential at its middle's atoms, whose slope is the field. In a polar (001) fluorite that line is fitted with a tail from each face, which falls to 31% a plane, so its field is the one that the middle would have without the faces' distortions. The four built-in voltages that we checked against measurements were a mean of 1.3 V (about 190%) off, and two had the wrong sign. Faces of nearly the same energy can have very different barriers, and the search can miss a lower one. Between HfO₂, Hf₀.₅Zr₀.₅O₂ and ZrO₂ on one electrode, beyond the usual shift between those films, 30% of the barriers differed by over 0.25 eV (14% of their mean), and the worst by 2.5 eV, which can reverse the change on switching. So such a difference may come from the face that was found, and not from the film or electrode."], "members": [{"member": "Pt(001)", "note": "Its cell has 15 Å², with an electrode strained by up to 1%. It has doubts on the k-mesh, carriers that may spill into the film in r²SCAN+rVV10 and a band edge that may pin a lower method.", "r²SCAN+rVV10": 0.34, "PBEsol": 0.35, "LDA": 0.34, "RPBE": 0.34, "TASK": 0.34}, {"member": "SrO-ended SrRuO₃(001)", "note": "Its cell has 15 Å², with an electrode strained by up to 1%. It has doubts on the k-mesh, spin and carriers that may spill into the film in r²SCAN+rVV10. "}]}, {"quantity": "the energy polarised upwards less downwards, in J/m²", "methods_and_checks": ["Each is a shorted, periodic stack at 0 K, relaxed in r²SCAN+rVV10 in VASP from one domain, with interfaces that the learned potential PET-MAD proposed. The other methods are single points on that structure. The electrodes are strained onto the film, by amounts and in cells that can differ between members. An alloy is one ordered arrangement. A stack with an electrode of pure Fe, Co or Ni has collinear spin, and any other has no spin, even if it's magnetic. These energies have no measured values to be checked against. Faces of nearly the same energy can have very different barriers, and the search can miss a lower one. Between HfO₂, Hf₀.₅Zr₀.₅O₂ and ZrO₂ on one electrode, beyond the usual shift between those films, 30% of the barriers differed by over 0.25 eV (14% of their mean), and the worst by 2.5 eV, which can reverse the change on switching. So such a difference may come from the face that was found, and not from the film or electrode."], "members": [{"member": "Pt(001)", "note": "Its cell has 15 Å², with an electrode strained by up to 1%. It has doubts on the k-mesh, carriers that may spill into the film in r²SCAN+rVV10 and a band edge that may pin a lower method.", "r²SCAN+rVV10": -1.13, "PBEsol": -1.01, "LDA": -0.82, "RPBE": -1.51}, {"member": "SrO-ended SrRuO₃(001)", "note": "Its cell has 15 Å², with an electrode strained by up to 1%. It has doubts on the k-mesh, spin and carriers that may spill into the film in r²SCAN+rVV10. ", "r²SCAN+rVV10": 0.41, "PBEsol": 0.41, "LDA": 0.47, "RPBE": 0.3}], "agreement": {"margin": 0.03, "all methods": {"on_each_member's_sign": {"agree": 2, "disagree": 0}, "on_each_pair's_order": {"disagree": 0}}, "PBEsol against r²SCAN+rVV10": {"on_each_member's_sign": {"agree": 2, "disagree": 0}, "on_each_pair's_order": {"disagree": 0}, "mean_difference": 0.06, "mean_absolute_difference_as_percent_of_the_mean_size": 7.8, "mean_absolute_difference_in_changes_between_members_as_percent_of_their_mean_size": 7.8}, "LDA against r²SCAN+rVV10": {"on_each_member's_sign": {"agree": 2, "disagree": 0}, "on_each_pair's_order": {"disagree": 0}, "mean_difference": 0.185, "mean_absolute_difference_as_percent_of_the_mean_size": 24.0, "mean_absolute_difference_in_changes_between_members_as_percent_of_their_mean_size": 16.2}, "RPBE against r²SCAN+rVV10": {"on_each_member's_sign": {"agree": 2, "disagree": 0}, "on_each_pair's_order": {"disagree": 0}, "mean_difference": -0.245, "mean_absolute_difference_as_percent_of_the_mean_size": 31.8, "mean_absolute_difference_in_changes_between_members_as_percent_of_their_mean_size": 17.5}}}]}